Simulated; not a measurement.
{"formula": "ZnGeAsP", "space_group": "R3m", "property": "a calculation that gave no result", "of": {"calculation": "the study of a defect", "settings": {"put": "vacancy", "on": "P", "light": true}}, "method": {"name": "the study of a defect, for the crystal as relaxed in r²SCAN", "program": "dft"}, "caution": "The crystal's structure or ground state is in some doubt; see the notes after the results.", "structure": {"cell": {"a": 3.927, "c": 19.224}, "sites": [["Zn", "3a", 0, 0, 0], ["Ge", "3a", 0, 0, 0.4774], ["As", "3a", 0, 0, 0.8661], ["P", "3a", 0, 0, 0.3593]], "relaxed_in": "r²SCAN", "starting_structure": "a calculated one from the Alexandria database"}, "ground_state": {"method": "r²SCAN", "program": "dft", "energy_above_hull_meV_per_atom": 48, "magnetic_order": "none"}, "notes_on_the_results": {"notes": ["The crystal has no gap in HSE06, so its defects have no levels.", "The remaining notes are on the crystal's structure and ground state.", "Another structure of this formula, one from the Materials Project in space group I2_12_12_1, lies 41 meV per atom below the crystal.", "The ground state's bands, in r²SCAN, touch or overlap only slightly, and that functional can close a real gap."]}, "run_times": {"this_calculation": ["r²SCAN single point, 2 runs (4 atoms): 4 s (108 k-points) and 26 s (2,916 k-points) on 4 vCPUs (Intel Xeon).", "HSE06 single point with band energies (4 atoms, 196 k-points, bands at 2 k-points): 57 s on 16 vCPUs (Intel Xeon).", "Together these used 17 vCPU-minutes."]}}